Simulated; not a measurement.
{"formula": "Sr3MnSi2O8", "space_group": "P-3m1", "property": "band gap", "method": {"name": "HSE06, without phonons or spin–orbit coupling", "program": "dft", "known_error": "We have no test on such salts of divalent manganese, and in our tests on ten ionic halides without moments, to which it gave 4 to 6 eV, HSE06 was 1.1 to 2.6 eV narrower than the measured band gap."}, "notes": ["Whether the gap is direct is judged in the zone of the magnetic cell, which is twice as large as the crystal's primitive cell and folds its bands.", "Excitations within a partly filled d shell can absorb light far below this gap.", "The remaining notes are on the crystal's structure and ground state.", "r²SCAN+U can choose the wrong magnetic order, or give one to a crystal that really has none."], "structure": {"cell": {"a": 5.519, "c": 6.988}, "sites": [["Sr", "1a", 0, 0, 0], ["Sr", "2d", "1/3", "2/3", 0.3425], ["Mn", "1b", 0, 0, 0.5], ["Si", "2d", "1/3", "2/3", 0.7852], ["O", "2d", "1/3", "2/3", 0.0131], ["O", "6i", 0.1754, 0.8246, 0.6928]], "relaxed_in": "r²SCAN+U (U = 1.7 eV on Mn)", "starting_structure": "a calculated one from the Alexandria database"}, "values": {"band_gap_eV": 4.97, "gap_type": "direct", "least_direct_gap_eV": 4.97, "sizes_of_the_largest_moments_within_atomic_spheres_μB": {"Mn": 4.24}}, "ground_state": {"method": "r²SCAN+U", "program": "dft", "energy_above_hull_meV_per_atom": 15, "band_gap_eV": 4.1, "magnetic_order": "antiferromagnetic"}, "run_times": {"this_property": ["HSE06 single point with band energies (28 atoms, 18 k-points, bands at 7 k-points, spin-polarised): 68 s on 16 vCPUs (AMD EPYC)."]}}